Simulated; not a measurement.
{"formula": "Ba2InTaO6", "space_group": "Fm-3m", "property": "electric field gradients and quadrupole couplings", "method": {"name": "r²SCAN", "program": "dft", "known_error": "In our tests on 74 crystals, 83 quadrupole couplings of various elements lay typically 10% from the measured ones, and within 25% four times in five, though small ones can be far off."}, "notes": ["The gradients are for atoms at rest. Vzz is the tensor's principal value of largest size. A coupling is the size of eQVzz/h, for the isotope's tabulated quadrupole moment Q (Stone, IAEA, INDC(NDS)-0833, 2021).", "Spin–orbit coupling is left out, which can move the gradients at and beside In and Ta. In our tests it moved some heavy elements' by next to nothing, and Bi's in Bi₂Se₃ by over half.", "The remaining notes are on the crystal's structure and ground state.", "In a wide-gap oxide of Ti, V, Nb, Ta, Mo or W, the gap in r²SCAN is typically 0 to 15% below the measured edge of absorption, by our tests."], "values": {"sites": {"Ba": {"Vzz_1e21_V_per_m2": 0.0}, "In": {"Vzz_1e21_V_per_m2": 0.0}, "Ta": {"Vzz_1e21_V_per_m2": 0.0}, "O": {"Vzz_1e21_V_per_m2": 3.67, "asymmetry": 0.0, "Vzz_axis": "along ⟨100⟩ (along its bonds to In and Ta)", "isotope": "17O", "quadrupole_coupling_size_MHz": 2.27, "highest_NQR_line_MHz": 0.681}}}, "structure": {"cell": {"a": 8.305}, "sites": [["Ba", "8c", 0.25, 0.25, 0.25], ["In", "4a", 0, 0, 0], ["Ta", "4b", 0.5, 0.5, 0.5], ["O", "24e", 0.2604, 0, 0]], "relaxed_in": "r²SCAN", "starting_structure": "a calculated one from the Materials Project"}, "ground_state": {"method": "r²SCAN", "program": "dft", "energy_above_hull_meV_per_atom": 0, "magnetic_order": "none"}, "notes_on_the_results": {"notes": ["By Löwdin's projections, O's p orbital along the axis of Vzz holds 1.60 electrons, and the two across it 1.70 each on average. These counts move charge from anions to cations, so they compare only between sites with like neighbours, and to about 0.03 electron. So small an imbalance says little about the gradient."]}, "run_times": {"this_property": ["r²SCAN single point with electric field gradients (10 atoms, 7×7×7 k-mesh): 4 s on 4 vCPUs (AMD EPYC).", "r²SCAN single point (10 atoms, 7×7×7 k-mesh): 4 s on 4 vCPUs (AMD EPYC).", "Together these used 32 vCPU-seconds."]}}